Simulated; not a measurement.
{"formula": "ScNi2In", "space_group": "P6_3/mmc", "property": "relaxed structure and formation energy", "method": {"name": "r²SCAN", "program": "dft", "known_error": "On alloys and other crystals with few anions or none in our tests, it missed measured formation enthalpies by 0.05 eV per atom and volumes by 1.5% on average. Its competing phases and elements may have used any of our builds. Put on one zero, their energies agreed within 0.13 meV per atom in nine of ten, but about one magnetic run in fifty ended in another state."}, "notes": ["A learned potential took the relaxation's first steps, and DFT finished it. No distortion of lower symmetry was looked for, except any that an order of spins or orbitals brings, so the crystal may be unstable against one.", "The hull is built from a list of measured and predicted phases of these elements, in the same method. Most of those were relaxed by a learned potential and then loosely by DFT, which in a few left the potential's cell as it was.", "In our tests the cohesive energies of 22 transition metals missed by 0.4 eV per atom on average, and a compound carries its elements' errors in proportion.", "The states at the Fermi level are averaged over about 0.1 eV.", "The formation energy is relative to hcp Sc (ferromagnetic in r²SCAN, unlike the real metal; the moments lower that metal by about 40 meV per Sc atom), ferromagnetic fcc Ni and tetragonal In."], "values": {"formation_energy_eV_per_atom": -0.434, "energy_above_hull_meV_per_atom": 31, "cohesive_energy_eV_per_atom": 4.37, "band_gap_eV": 0.0, "states_at_fermi_level_per_eV_per_atom": 0.66, "unenhanced_sommerfeld_coefficient_mJ_per_K2_per_mol_of_atoms": 1.55, "density_g_per_cm3": 7.39, "volume_Å3_per_atom": 15.56, "magnetic_order": "none", "dimensions_of_bonding": 3, "is_polar": false, "nearest_neighbours_Å": {"Ni–Ni": 2.37, "Sc–Ni": 2.61, "Ni–In": 2.62}, "neighbours": {"Sc": "6 Ni at 2.61 Å and 6 In at 3.15 Å", "Ni": "4 Ni (1 at 2.37 and 3 at 2.89 Å), 3 Sc at 2.61 Å and 4 In (1 at 2.62 and 3 at 2.78 Å)", "In": "8 Ni (2 at 2.62 and 6 at 2.78 Å) and 6 Sc at 3.15 Å"}, "shortest_distances_of_other_pairs_Å": {"Sc–Sc": 3.81}, "lowest_mixture_of_other_formulas": [{"formula": "Sc3Ni2In4", "space_group": "P-6", "share_of_atoms": 0.375, "formation_energy_eV_per_atom": -0.542, "structure_is_from": "our own calculations"}, {"formula": "ScNi4In", "space_group": "F-43m", "share_of_atoms": 0.375, "formation_energy_eV_per_atom": -0.4, "structure_is_from": "the Materials Project"}, {"formula": "Sc3Ni8In", "space_group": "R3m", "share_of_atoms": 0.25, "formation_energy_eV_per_atom": -0.445, "structure_is_from": "Alexandria"}], "energy_above_that_mixture_meV_per_atom": 31}, "structure": {"cell": {"a": 4.345, "c": 7.613}, "sites": [["Sc", "2a", 0, 0, 0], ["Ni", "4f", "1/3", "2/3", 0.5941], ["In", "2c", "1/3", "2/3", 0.25]], "relaxed_in": "r²SCAN", "before_relaxation": {"source": "a calculated one from the Open Quantum Materials Database", "space_group": "P6_3/mmc", "cell": {"a": 4.369, "c": 7.685}, "sites": [["Sc", "2a", 0, 0, 0], ["Ni", "4f", "1/3", "2/3", 0.5936], ["In", "2c", "1/3", "2/3", 0.25]]}}, "notes_on_the_results": {"notes": ["Another structure of this formula, one from the Materials Project in space group Fm-3m, lies 23 meV per atom below the crystal. That structure has a formation energy of −0.457 eV per atom and 15.0 Å³ per atom, and is listed with 4 atoms in its primitive cell. On its own mesh of k-points, that structure's gap is zero in r²SCAN. The Materials Project or the COD lists a sample in that space group.", "No lower state came from starting with parallel or opposed spins."]}, "run_times": {"relaxation_and_ground_state": ["The learned potential PET-OMat, first guess at the structure, which DFT may not use (8 atoms): 12 s on 4 vCPUs (Intel Xeon).", "r²SCAN single point, 9 runs (8 atoms): from 4 s (320 k-points, light settings) to 15 s (320 k-points, spin-polarised, light settings) on 4 vCPUs (AMD EPYC), summing to 93 s.", "r²SCAN single point, 2 runs (16 atoms, 160 k-points, spin-polarised, light settings): 21 to 28 s each on 16 vCPUs (Intel Xeon).", "r²SCAN relaxation (8 atoms, 405 k-points, 4 steps): 13 s on 4 vCPUs (AMD EPYC).", "r²SCAN relaxation (8 atoms, 1,008 k-points, 4 steps): 8 s on 16 vCPUs (AMD EPYC).", "r²SCAN single point with band energies (8 atoms, 405 k-points, bands at 155 k-points): 18 s on 4 vCPUs (AMD EPYC).", "Together these used 24 vCPU-minutes."]}}